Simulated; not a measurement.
{"formula": "La2Pt4ZnSi3", "space_group": "P-4m2", "property": "orbital make-up of the electronic states", "method": {"name": "r²SCAN, with Löwdin's projections of the states", "program": "our DFT code", "known_error": "In our tests on 61 crystals, our DFT code and VASP agreed within 0.05 eV on a centre and 1 point on a share nine times in ten, but another choice of orbitals often changes a share by 10 to 60% of itself, and typically moves a centre by 0.1 eV, or by 0.3 for an early metal's d and 0.7 for a metal's p."}, "notes": ["Our DFT code projects the states on free atoms' orbitals, made orthogonal by Löwdin's method, and our own script averages over energy, so counts and shares are approximate.", "A shell's centre is the mean energy of the middle 80% of its filled states, over all its element's atoms, and its marks are the means around their 10% and 90% points. Its count includes its share of the bonds, so a formally empty shell has one too.", "In our tests against measurement (in arXiv:1505.05245 and arXiv:2007.11150), r²SCAN put the d states of Zn and Cd 1.6 to 3.2 eV too high.", "Energies are from the Fermi level, and states are counted down to −12 eV, or −17 for La 5d, Zn 3d and Si 3p. A shell may have gaps between its marks, so its centre is a mean and needn't be a level. Weight in a distant band can pull a mark far out, and the centre too.", "Densities of states are of both spins, and are converged to about 5%, except beside narrow peaks and in dips. Those at the Fermi level are averaged over about 0.1 eV, so beside a steep edge they take in its tail.", "The rest of the states lies in shells that aren't named, such as most elements' outer s, or in no orbital, as between the atoms. Most metals' empty p shells aren't projected on, so their neighbours' counts and shares take in part of that weight.", "The d shell of La is wide enough to take in part of the neighbours' states, so its weight in the filled states and at the Fermi level can be too high.", "The f shell of La is empty in the free atom, so its count is mixed in from other states, and its weight in the filled states and at the Fermi level depends much on the projection.", "These states are calculated without spin–orbit coupling, which would split Pt 5d."], "structure": {"cell": {"a": 4.304, "c": 9.98}, "sites": [["La", "2g", 0, 0.5, 0.2548], ["Pt", "1a", 0, 0, 0], ["Pt", "1b", 0.5, 0.5, 0], ["Pt", "2g", 0, 0.5, 0.6305], ["Zn", "1c", 0.5, 0.5, 0.5], ["Si", "1d", 0, 0, 0.5], ["Si", "2g", 0, 0.5, 0.8735]], "relaxed_in": "r²SCAN", "starting_structure": "a calculated one from the Alexandria database"}, "values": {"filled_shells": {"La 5d": {"electrons_per_atom": 2.2, "centre_eV": -2.96, "lower_mark_eV": -7.9, "upper_mark_eV": -0.4}, "La 4f": {"electrons_per_atom": 0.2, "centre_eV": -2.34, "lower_mark_eV": -5.7, "upper_mark_eV": -0.3}, "Pt 5d": {"electrons_per_atom": 9.0, "centre_eV": -4.02, "lower_mark_eV": -6.0, "upper_mark_eV": -2.1}, "Zn 3d": {"electrons_per_atom": 9.9, "centre_eV": -7.62, "lower_mark_eV": -7.7, "upper_mark_eV": -6.7}, "Si 3p": {"electrons_per_atom": 2.9, "centre_eV": -3.83, "lower_mark_eV": -6.6, "upper_mark_eV": -0.6}}, "states_at_the_fermi_level_per_eV_per_atom": 0.49, "mean_states_per_eV_per_atom_in_ranges_from_the_fermi_level": {"−1.5 to 0 eV": 0.49, "−0.3 to 0 eV": 0.45, "0 to 0.3 eV": 0.57, "0 to 1.5 eV": 0.41}, "shares_at_the_fermi_level_percent": {"La 5d": 30, "Pt 5d": 24, "Si 3p": 24, "La 4f": 3, "the rest": 18}, "states_at_the_fermi_level_per_eV_per_atom_of_its_element": {"La 5d": 0.73, "La 4f": 0.077, "Pt 5d": 0.3, "Zn 3d": 0.012, "Si 3p": 0.39}}, "ground_state": {"method": "r²SCAN", "program": "our DFT code", "energy_above_hull_meV_per_atom": 0, "magnetic_order": "none"}, "notes_on_the_results": {"notes": ["Within 1.5 eV of the Fermi level the density of states, per eV and atom and averaged over about 0.1 eV, is highest (0.83) at −0.60 eV. It stays above half of that from −1.03 to +0.58 eV. Within 1.5 eV of the Fermi level it is lowest (0.26) at the upper end of that range."]}, "run_times": {"this_property": ["Our DFT code, r²SCAN single point with density of states (10 atoms, 256 k-points, 1,575-point k-mesh for the density of states): 28 s on 16 vCPUs (AMD EPYC)."]}}